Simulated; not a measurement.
{"formula": "CsPb2PuBr8", "space_group": "P2/m", "property": "magnetic ground state among collinear orders", "method": {"name": "r²SCAN+rVV10", "program": "dft", "known_error": "On compounds of Ce, Yb and the actinides in our tests, it told rightly whether a magnet has a net moment or is an antiferromagnet in 29 of 41, and gave moments to 30 of 43 that have no magnetic order."}, "notes": ["The moments are spins alone, and a site's is that within a sphere whose radius is about 0.4 of its atom's shortest bond.", "The values with spin–orbit coupling rest on a further run, with no atom moved and the spins started along c. All the others leave it out. A small change in an actinide's spin doesn't show that the coupling matters little.", "A partly filled 5f shell has several states in r²SCAN, and a calculation can end in one that is up to 0.1 eV per atom above the lowest, with another gap and another ranking of the magnetic orders.", "The moments on plutonium are the spins alone, without the orbital moment, which opposes the spin and is usually as large or larger. The real moments on plutonium, and their order, may be quite different, or they may vanish. With five 5f electrons plutonium's real moment is about 1 μB at most, and with six it is zero, so a larger spin here doesn't mean a larger real moment.", "r²SCAN puts the filled 5f levels of plutonium too high and the empty ones too low, so the real gap may be much wider than r²SCAN's, as it was by 1.5 to 2 eV in our tests of three dioxides.", "With spin–orbit coupling a gap in r²SCAN+rVV10 is usually too narrow, so it needn't be nearer the real one than the gap without."], "caution": "Some of these results are doubtful; see the notes after them.", "values": {"magnetic_order": "ferromagnetic", "kind_of_order_is_decided_in_this_method": false, "net_moment_μB_per_formula_unit": 5.0, "magnetisation_T": 0.13, "site_moments_μB": {"Pu": 4.8}, "with_spin_orbit": {"sizes_of_spin_moments_μB": {"Pu": 4.62}, "net_spin_moment_μB_per_formula_unit": 4.85}, "without_it_on_the_same_k_points": {"sizes_of_spin_moments_μB": {"Pu": 4.8}, "net_spin_moment_μB_per_formula_unit": 5.0}, "list_of_orders": [{"order": "spins opposed in all of the Pu–Pu pairs at 6.94 Å, none at 7.05 Å and none at 9.41 Å", "energy_meV_per_magnetic_atom": -0.7}, {"order": "spins opposed in all of the Pu–Pu pairs at 6.94 Å, all at 7.05 Å and all at 9.41 Å", "energy_meV_per_magnetic_atom": -0.2}, {"order": "spins opposed in none of the Pu–Pu pairs at 6.94 Å, all at 7.05 Å and none at 9.41 Å", "energy_meV_per_magnetic_atom": -0.2}, {"order": "spins opposed in all of the Pu–Pu pairs at 6.94 Å, all at 7.05 Å and none at 9.41 Å", "energy_meV_per_magnetic_atom": -0.2}, {"order": "parallel spins", "energy_meV_per_magnetic_atom": 0}]}, "structure": {"cell": {"a": 7.048, "b": 9.412, "c": 6.938, "beta": 90.91}, "sites": [["Cs", "1a", 0, 0, 0], ["Pb", "2l", 0.5, 0.2498, 0.5], ["Pu", "1b", 0, 0.5, 0], ["Br", "2m", 0.2557, 0, 0.5799], ["Br", "2n", 0.236, 0.5, 0.6556], ["Br", "4o", 0.2651, 0.2922, 0.1373]], "relaxed_in": "r²SCAN+rVV10", "starting_structure": "a calculated one from the Alexandria database"}, "ground_state": {"method": "r²SCAN+rVV10", "program": "dft", "energy_above_hull_meV_per_atom": 97}, "notes_on_the_results": {"notes": ["By their coarse meshes of k-points, the list's energies can be several meV off.", "The lowest orders that were compared lie within 1 meV per magnetic atom of each other, so in this method the crystal would order only below about 10 K, if at all, unless other pairs of spins couple more strongly.", "The magnetic order is undecided, since the lowest states are too close to rank with confidence. One of them has opposed spins and no net moment, and the values are for another.", "This is the lowest state found from eight collinear starts. The list's distances and energies, per Pu, are from rougher runs with fewer k-points, on the structure relaxed from parallel spins. With the full k-points, and relaxed only where that promised a gain, the best other state lies 0.3 meV per Pu higher. In the rougher runs, an opposed order at −0.7 meV per Pu has a gap in r²SCAN+rVV10 that is 0.06 eV wider than parallel spins'. The list leaves out further states, from +0.2 up."]}}